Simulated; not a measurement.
{"formula": "Pt6InSn", "space_group": "P4/mmm", "property": "orbital make-up of the electronic states", "method": {"name": "r²SCAN, with Löwdin's projections of the states", "program": "our DFT code", "known_error": "In our tests on 61 crystals, our DFT code and VASP agreed within 0.05 eV on a centre and 1 point on a share nine times in ten, but another choice of orbitals often changes a share by 10 to 60% of itself, and typically moves a centre by 0.1 eV, or by 0.3 for an early metal's d and 0.7 for a metal's p."}, "notes": ["Our DFT code projects the states on free atoms' orbitals, made orthogonal by Löwdin's method, and our own script averages over energy, so counts and shares are approximate.", "A shell's centre is the mean energy of the middle 80% of its filled states, over all its element's atoms, and its marks are the means around their 10% and 90% points. Its count includes its share of the bonds, so a formally empty shell has one too.", "Energies are from the Fermi level, and states are counted down to −12 eV, or −17 for In 5s, In 5p, Sn 5s and Sn 5p. A shell may have gaps between its marks, so its centre is a mean and needn't be a level. Weight in a distant band can pull a mark far out, and the centre too.", "Densities of states are of both spins, and are converged to about 5%, except beside narrow peaks and in dips. Those at the Fermi level are averaged over about 0.1 eV, so beside a steep edge they take in its tail.", "The rest of the states lies in shells that aren't named, such as most elements' outer s, or in no orbital, as between the atoms. Most metals' empty p shells aren't projected on, so their neighbours' counts and shares take in part of that weight.", "These states are calculated without spin–orbit coupling, which would split In 5p, Pt 5d and Sn 5p."], "structure": {"cell": {"a": 4.017, "c": 8.039}, "sites": [["Pt", "1a", 0, 0, 0], ["Pt", "1b", 0, 0, 0.5], ["Pt", "4i", 0, 0.5, 0.2505], ["In", "1c", 0.5, 0.5, 0], ["Sn", "1d", 0.5, 0.5, 0.5]], "relaxed_in": "r²SCAN", "starting_structure": "a calculated one from the Alexandria database"}, "values": {"filled_shells": {"Pt 5d": {"electrons_per_atom": 9.0, "centre_eV": -3.21, "lower_mark_eV": -5.6, "upper_mark_eV": -1.0}, "In 5s": {"electrons_per_atom": 1.2, "centre_eV": -6.23, "lower_mark_eV": -9.0, "upper_mark_eV": -0.6}, "In 5p": {"electrons_per_atom": 2.1, "centre_eV": -4.74, "lower_mark_eV": -7.7, "upper_mark_eV": -1.7}, "Sn 5s": {"electrons_per_atom": 1.4, "centre_eV": -7.87, "lower_mark_eV": -10.6, "upper_mark_eV": -0.8}, "Sn 5p": {"electrons_per_atom": 2.5, "centre_eV": -5.2, "lower_mark_eV": -7.6, "upper_mark_eV": -1.8}}, "states_at_the_fermi_level_per_eV_per_atom": 0.53, "mean_states_per_eV_per_atom_in_ranges_from_the_fermi_level": {"−1.5 to 0 eV": 0.89, "−0.3 to 0 eV": 0.72, "0 to 0.3 eV": 0.38, "0 to 1.5 eV": 0.31}, "shares_at_the_fermi_level_percent": {"Pt 5d": 93, "In 5s": 3, "Sn 5p": 1, "the rest": 3}, "states_at_the_fermi_level_per_eV_per_atom_of_its_element": {"Pt 5d": 0.66, "In 5s": 0.11, "In 5p": 0.016, "Sn 5s": 0.011, "Sn 5p": 0.027}}, "ground_state": {"method": "r²SCAN", "program": "our DFT code", "energy_above_hull_meV_per_atom": 0, "magnetic_order": "none"}, "notes_on_the_results": {"notes": ["Within 1.5 eV of the Fermi level the density of states, per eV and atom and averaged over about 0.1 eV, is highest (1.51) at the lower end of that range. Within 1.5 eV of the Fermi level it is lowest (0.088) at +0.55 eV."]}, "run_times": {"this_property": ["Our DFT code, r²SCAN single point with density of states (8 atoms, 405 k-points, 2,048-point k-mesh for the density of states): 45 s on 4 vCPUs (AMD EPYC)."]}}